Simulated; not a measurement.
{"formula": "Ca3MgAl3Ge2", "space_group": "P-62m", "property": "Bader charges", "method": {"name": "r²SCAN, with Bader's analysis of the density", "program": "our DFT code", "known_error": "In our tests on over 100 crystals, our DFT code's and VASP's mean charges of an element differed by 0.01 e in the median, and by about 0.3 e at most, in perchlorates, where our DFT code's match a calculation with all the electrons."}, "notes": ["A Bader charge is not an oxidation state: in a salt it's usually smaller, and in an alloy it also counts how the atoms share the space.", "Our own script averages the atoms' charges, and gives any maximum of the density on a bond between two like atoms of a non-metal or metalloid to those atoms.", "Electrons between the atoms, as in an electride, count as an atom's unless the density has a maximum there."], "values": {"mean_charges_e": {"Ca": 1.32, "Mg": 1.3, "Al": -0.42, "Ge": -2.0}, "mean_basin_volumes_Å3": {"Ca": 14.4, "Mg": 8.4, "Al": 26.0, "Ge": 34.5}}, "structure": {"cell": {"a": 7.106, "c": 4.543}, "sites": [["Ca", "3f", 0.4332, 0, 0], ["Mg", "1a", 0, 0, 0], ["Al", "3g", 0.7523, 0, 0.5], ["Ge", "2d", "1/3", "2/3", 0.5]], "relaxed_in": "r²SCAN", "starting_structure": "a calculated one from the Alexandria database"}, "ground_state": {"method": "r²SCAN", "program": "our DFT code", "energy_above_hull_meV_per_atom": 90, "magnetic_order": "none"}, "run_times": {"this_property": ["Our DFT code, r²SCAN single point with Bader charges (9 atoms, 539 k-points): 22 s on 4 vCPUs (AMD EPYC)."]}}